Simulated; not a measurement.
{"formula": "Ag2SnTe2Se", "space_group": "Cmc2_1", "property": "self-trapping of a carrier as a small polaron", "of": {"carrier": "electron"}, "method": {"name": "r²SCAN+rVV10 supercell at one k-point, searched from several distortions in PBEsol, with the carrier's self-interaction avoided by taking its energy from an orbital of the distorted, neutral cell and its forces from a run with a twentieth of it", "program": "VASP 6.6.1, with our DFT code for the permittivities", "known_error": "In 34 cases in oxides and halides, of which only three were free holes, it agreed with measurement on whether a carrier traps itself."}, "notes": ["A starting distortion around a single atom was calculated for Sn and Ag, and for no other element.", "The values leave out spin–orbit coupling.", "The remaining notes are on the crystal's structure and ground state.", "The ground state's two gaps alone don't show whether spin–orbit coupling has inverted the bands.", "r²SCAN+rVV10 puts Cu's and Ag's filled d levels too high, so such a compound's gap is typically 0.6 to 1.1 eV too narrow, and can close."], "values": {"trapping_energy_eV": 0.0}, "structure": {"cell": {"a": 13.449, "b": 7.629, "c": 7.246}, "sites": [["Ag", "8b", 0.1559, 0.1683, 0], ["Sn", "4a", 0, 0.3402, 0.494], ["Te", "8b", 0.1681, 0.1746, 0.379], ["Se", "4a", 0, 0.3385, 0.8631]], "relaxed_in": "r²SCAN+rVV10", "starting_structure": "a calculated one from the Alexandria database"}, "ground_state": {"method": "r²SCAN+rVV10", "program": "our DFT code", "energy_above_hull_meV_per_atom": 58, "magnetic_order": "none"}, "notes_on_the_results": {"notes": ["The supercell has 48 atoms, and its images lie 10.5 Å apart. In that cell, at one mean-value k-point, away from Γ, VASP relaxed two starting distortions with PBEsol, in which none bound the electron, and then the likeliest of them with r²SCAN+rVV10. In r²SCAN+rVV10, at that k-point, the undistorted cell's lowest empty orbital is 33% on Sn, 31% on Te, 23% on Se and 14% on Ag, counting only what lies within spheres about the atoms, which would miss much of it if it is s-like.", "No self-trapped electron was found. From the likeliest starting structure it spread too far to count as localised in both functionals, even when the forces that it exerts on the atoms were artificially increased. So the trapping energy is given as 0. A large polaron, wider than the cell, isn't ruled out."]}, "run_times": {"this_property": ["Our DFT code, r²SCAN single point, 2 runs (12 atoms): 32 s (36 k-points) and 43 s (5×5×5 k-mesh) on 4 vCPUs (Intel Xeon).", "Our DFT code, r²SCAN single point with band energies, 2 runs (12 atoms, 72 k-points): 37 s (bands at 11 k-points) and 3.5 min (bands at 76 k-points) on 4 vCPUs.", "Our DFT code, r²SCAN DFPT permittivity and Born charges with their ground state (12 atoms, 3×3×3 k-mesh): 3.4 min on 16 vCPUs (AMD EPYC).", "Our DFT code, r²SCAN DFPT Γ-point phonons with their ground state (12 atoms, 3×3×3 k-mesh): 40 min on 16 vCPUs (AMD EPYC)."]}}